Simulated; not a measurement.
{"step": "SiH3Cl* → SiH2Cl* + H*", "covered_by": "(Cp)*, 6 in the cell, or 3.6 a nm²", "abbreviations": {"Cp": "cyclopentadienyl, C5H5"}, "face": "tetragonal MoSi₂(112)", "about": "Part of a network of reactions for the thermal atomic layer deposition of MoSi2 on itself. The slab was cut from the crystal at rev-vdW-DF2's lattice (a = 3.215, c = 7.867 Å), and is 8.3 Å thick, with its lowest 57% of atoms held and Si outermost. In rev-vdW-DF2 it had the lowest surface energy of 19 endings of 9 low-index faces that aren't polar, each in its smallest cell, at chemical potentials midway between those of the film's equilibria with its two neighbouring solids. In rev-vdW-DF2's tests of this slab with Cl, CO and an adatom, a finer k-mesh than the energies' moved an energy of adsorption by up to 0.02 eV (1.8%), a wider cell (where the site was the same) by 0.03 eV (2.3%), and more held layers by 0.09 eV (7.4%), where the percentages are of those energies' mean size. Its outer atoms shift off their symmetric places, in patterns that lie within 0.02 eV a cell of one another. The film is taken to be this form of the crystal, though it may grow in another, or be amorphous.", "method": "Plane-wave PAW DFT in our DFT code. rev-vdW-DF2 made the structures and vibrations, from starts that learned potentials proposed, and r²SCAN+rVV10, optB88-vdW and RPBE are single points on those structures. optB88-vdW is close kin to rev-vdW-DF2, so their agreement shows little. RPBE has no dispersion, so it binds large fragments too weakly, to the slab and to each other. A star marks what is adsorbed. Energies are electronic, with no zero-point energy unless they say so. PET-MAD ran with D3 dispersion. The slab is Mo32Si80, with its lowest 64 atoms held, in a cell of 1.65 nm² by 27.5 Å, with a dipole correction. Its k-mesh is 2×2 shifted for structures and 2×2 shifted for energies, which are extrapolated from a Gaussian smearing of 0.2 eV. Each energy had a search for lower electronic states. rev-vdW-DF2's also tested for a magnet, and the other methods have spin only where it found one. In a bond or a structure the slab's atoms are marked (s) and the layer's (l), and z is from the slab's highest atom under the layer alone. Atoms count as bonded within 1.22 times the sum of their covalent radii plus 0.1 Å, and hollows of different stacking aren't told apart. Wavenumbers are with the slab held still, so by the reduced mass the stretch of a bond to one of its atoms is too low, by up to about half where that atom is much the lighter. The layer is held still too, so the stretch of a heavy atom's bond to one of its light atoms can be several times too low. The layer's copies are spectators, and whatever the equation names is added to them. Every structure has that same count, which stay whole on the slab but are arranged anew, and its energy is taken against the layer alone, as its own search arranged it, which needn't be the lowest way. What is added can squeeze the spectators into the rest of a small cell, which can cost more than on a wide face at this coverage. Only a metal atom that is added, bare or in a complex, may bond to spectators, and not if one of its ligands is their like. Any other bond to one counts as another species, and so as another step. Whether such a layer would form, or last at a process's temperature, isn't tested here. Each reactant and product is at its lowest found, in a cell of its own with the whole layer. But SiH3Cl* was sought by landing the free molecule, so a lower form may lie behind a barrier. A path may pass through such a form, and the values still count from the given one.", "the_layer_alone_in_rev-vdW-DF2": {"copies_by_their_bonds": {"C to 1 Si": 6}}, "search": "The learned potential PET-MAD began 18 scans and 40 guesses with the bonds half made, tried tops in 96 further arrangements of the spectators, and refined the lowest. DFT tried 3 of its lowest paths, and a lower one may exist. Moves between sites, of the spectators too, are taken to be faster than the step.", "known_errors": ["Against 15 barriers of small molecules on Ru, Rh, Ir and NiAl, derived from measurements (three are those of functionals that match molecular beams, one of them RPBE), the mean absolute error was 0.41 eV (46% of the mean size) in rev-vdW-DF2, 0.50 (55%) in r²SCAN+rVV10, 0.35 (39%) in optB88-vdW and 0.16 (18%) in RPBE. On average rev-vdW-DF2 put the 7 from the gas 0.56 eV (77%) too low, the 5 splittings on the surface 0.29 eV (31%) too low and the 3 recombinations 0.28 eV (22%) too high. In rev-vdW-DF2, 29 differences between them of over 0.2 eV (0.87 on average) were 58% off, and 86% had the right sign. So rev-vdW-DF2 missed our pass mark (0.2 eV and 25%, with differences under 50% off and 85% right in sign). RPBE met it. Trends between faces are barely tested. No measured case had a halogen, a precursor or a large ligand, or was on Mo or a silicide.", "That check is of clean faces. Among spectators only two values were checked, water's binding among O on Ru and CO's barrier to burning among O on Rh (with 0.44 of a layer, against the measured 0.5), and the mean absolute error was 0.18 eV (20% of the mean size) in rev-vdW-DF2, 0.33 (37%) in r²SCAN+rVV10, 0.18 (21%) in optB88-vdW and 0.27 (30%) in RPBE. These are too few for a pass.", "A lower arrangement may exist. A fragment that is no step's reactant has seldom had such a start.", "Of 161 random states and tops on covered faces, a search twice as long from another seed found one lower by over 0.1 eV for 29 (18%), by 1.12 eV at most, and only a higher one for 25. It found one for 1 of the 2 that had none.", "In 14 random cases with no spin in the narrower cells, VASP's r²SCAN+rVV10 gave the saddles' heights over their two ends within 0.008 eV of this program's on average (1.0% of their mean size), and 0.04 eV at worst."], "outcome": "The top is a saddle that was converged on DFT's forces, with a negative curvature along its mode. DFT relaxations from its two sides gave the structures before and after it. Those could stop at 0.05 eV/Å, so either may be a shelf and no true minimum.", "top_above_the_reactants_eV": {"covered": {"rev-vdW-DF2": 0.87, "r²SCAN+rVV10": 0.81, "optB88-vdW": 0.97, "RPBE": 1.38, "range": "0.57 eV, 57% of their mean size (0.16 eV without RPBE)"}, "clean": {"rev-vdW-DF2": 0.33, "r²SCAN+rVV10": 0.36, "optB88-vdW": 0.41, "RPBE": 0.34}}, "top_above_the_free_molecule_eV": {"covered": {"rev-vdW-DF2": 0.57, "r²SCAN+rVV10": 0.49, "optB88-vdW": 0.57, "RPBE": 1.61, "range": "1.12 eV, 138% of their mean size (0.08 eV without RPBE)", "signs": "agree"}, "clean": {"rev-vdW-DF2": -0.01, "r²SCAN+rVV10": 0.01, "optB88-vdW": 0.01, "RPBE": 0.48}}, "top_above_the_products_eV": {"covered": {"rev-vdW-DF2": 0.85, "r²SCAN+rVV10": 0.87, "optB88-vdW": 0.9, "RPBE": 0.91, "range": "0.06 eV, 7% of their mean size (0.05 eV without RPBE)"}, "clean": {"rev-vdW-DF2": 1.41, "r²SCAN+rVV10": 1.6, "optB88-vdW": 1.49, "RPBE": 1.44}}, "reaction_energy_eV": {"covered": {"rev-vdW-DF2": 0.02, "r²SCAN+rVV10": -0.06, "optB88-vdW": 0.07, "RPBE": 0.47, "range": "0.53 eV, 342% of their mean size (0.13 eV without RPBE)", "signs": "differ"}, "clean": {"rev-vdW-DF2": -1.08, "r²SCAN+rVV10": -1.24, "optB88-vdW": -1.08, "RPBE": -1.09}}, "rise_of_the_top_from_the_clean_face_eV": {"rev-vdW-DF2": 0.58, "r²SCAN+rVV10": 0.48, "optB88-vdW": 0.55, "RPBE": 1.13, "range": "0.65 eV, 95% of their mean size (0.10 eV without RPBE)", "signs": "agree"}, "rates": {"about": "By transition-state theory, at kT/h over the highest in free energy of the top and the two sides, with no tunnelling, diffusion or count of equivalent paths. Where two fragments meet, a constant is per site, and is to be multiplied by both coverages. The adsorbate's atoms vibrate harmonically on a rigid slab, with imaginary modes and those under 50 cm⁻¹ raised to that, which understates the entropy of what is loosely bound. They leave out the layer's own vibrations and the entropy of its arrangements.", "°C": [200, 300, 400], "forward": {"rev-vdW-DF2_zero_point_change_to_the_top_eV": -0.07, "rev-vdW-DF2_prefactor_over_the_top_at_300_°C_per_s": "3.3e+11", "log10_rate_constant_per_s": {"rev-vdW-DF2": [3.0, 4.5, 5.6], "r²SCAN+rVV10": [3.7, 5.1, 6.0], "optB88-vdW": [1.9, 3.6, 4.8], "RPBE": [-2.4, 0.0, 1.8], "range": [6.1, 5.1, 4.2], "range_without_RPBE": [1.8, 1.5, 1.2]}}, "backward": {"rev-vdW-DF2_zero_point_change_to_the_top_eV": -0.03, "rev-vdW-DF2_prefactor_over_the_top_at_300_°C_per_s": "6.4e+12", "log10_rate_constant_per_s": {"rev-vdW-DF2": [4.0, 5.6, 6.7], "r²SCAN+rVV10": [3.8, 5.4, 6.5], "optB88-vdW": [3.5, 5.1, 6.3], "RPBE": [3.4, 5.1, 6.3], "range": [0.6, 0.5, 0.4], "range_without_RPBE": [0.5, 0.5, 0.4]}}, "from_the_gas": {"about": "Of an ideal gas that is trapped at every collision, and then either leaves or takes this step, on 15 sites a nm². It assumes a free way to where the path begins, which may be a ready hole in the layer, so the real chance may be orders of magnitude lower.", "collisions_per_site_and_s_at_10_Pa": [9900.0, 9000.0, 8300.0], "log10_chance_per_collision_if_the_way_in_is_free": {"rev-vdW-DF2": [-10.0, -8.9, -8.0], "r²SCAN+rVV10": [-9.1, -8.1, -7.4], "optB88-vdW": [-10.0, -8.8, -8.0], "RPBE": [-21.1, -18.0, -15.8], "range": [12.0, 9.9, 8.4], "range_without_RPBE": [0.9, 0.8, 0.6]}}}, "in_rev-vdW-DF2": {"apart": {"SiH3Cl*": "it lies clear of the slab", "H*": "H to 1 Mo", "SiH2Cl*": "Si to 1 Si"}, "along_the_path": {"before": {"eV_against_the_top_on_the_structures_mesh": -0.56, "parting_Si1–H3_Å": 1.5, "bonded": "no bond to the slab"}, "top": {"eV_against_the_top_on_the_structures_mesh": 0.0, "parting_Si1–H3_Å": 1.82, "bonded": "Si to 1 Mo and 1 Si; H to 1 Si"}, "after": {"eV_against_the_top_on_the_structures_mesh": -1.05, "parting_Si1–H3_Å": 2.77, "bonded": "Si to 1 Mo and 2 Si; H to 1 Si (×2)"}}, "at_the_top": {"bonds_to_the_slab_Å": {"Si1–Si(s)": [2.55], "Si1–Mo(s)": [3.08], "H3–Si(s)": [1.6]}, "own_bonds_Å": {"Si1–H2": 1.48, "Si1–H3": 1.82, "Si1–H4": 1.49, "Si1–Cl5": 2.16}, "bader_charge_e": -0.51, "bader_charges_e": {"Si1": 2.18, "H2": -0.63, "H3": -0.69, "H4": -0.63, "Cl5": -0.73}, "work_function_eV": {"the_layer_alone": 4.54, "with_it": 4.73}, "wavenumbers_cm-1": "173i 48 101 168 198 355 372 446 611 742 807 826 1644 2082 2185", "to_the_nearest_spectators_Å": ["H2–H(l) 1.90", "H3–H(l) 2.34", "H4–H(l) 2.44"], "structure_Å": "Si1 0.00 0.00 1.67; H2 0.99 -1.08 1.44; H3 0.91 1.57 1.45; H4 -1.42 -0.34 1.99; Cl5 0.53 0.51 3.70; Mo(s) -0.85 0.04 -1.29; Si(s) 0.74 1.63 -0.15; H(l) 2.64 -1.85 2.00; H(l) 2.90 2.64 2.03; H(l) -3.29 -0.05 3.52"}}, "notes": ["Some of the clean face's values are from a cell of another width.", "The two faces' tops are bound in unlike ways, so their difference includes a change of path.", "In RPBE the reactant lies above the free molecule at this structure, so barriers and rates from that state mean little there."], "doubts": ["Some of these results are doubtful; see the notes after them."], "notes_on_the_results": {"doubts": ["In rev-vdW-DF2 1 of 5 starts of SiH2Cl* on the clean face didn't stay as they were. The lowest of those became SiHCl* + H*, 0.42 eV below the given state, which may be short-lived."]}, "run_times": ["a search for a fragment's layers with the learned potential PET-MAD (212 atoms): 7,600 s on 16 vCPUs (AMD EPYC).", "anneals by molecular dynamics, and relaxations with a learned potential, and not DFT (172 atoms): 122 s on one shared H100.", "relaxations with a learned potential, and not DFT (172 atoms): 3 s on one shared H100.", "rev-vdW-DF2 relaxation of a slab in our DFT code, 5 runs (172 atoms): 355 to 617 s each on 16 vCPUs (AMD EPYC).", "rev-vdW-DF2 single point on a slab in our DFT code, with a search for lower electronic states, 3 runs (172 to 177 atoms): 104 to 389 s each on 16 vCPUs (AMD EPYC, Intel Xeon).", "a search for a fragment's poses with the learned potential PET-MAD (117 atoms): 269 s on 16 vCPUs (Intel Xeon).", "a search for a step's saddles with the learned potential PET-MAD, 2 runs (117 to 177 atoms): 2,237 to 6,967 s each on 16 vCPUs (AMD EPYC, Intel Xeon).", "a search for a fragment's poses among spectators with the learned potential PET-MAD (177 atoms): 1,388 s on 16 vCPUs (Intel Xeon).", "rev-vdW-DF2 search for a saddle and its ends in our DFT code, with the learned potential PET-MAD choosing the steps (177 atoms): 1,500 s on 16 vCPUs (AMD EPYC).", "r²SCAN+rVV10 single point on a slab in our DFT code, with a search for lower electronic states, 2 runs (172 to 177 atoms): 95 to 201 s each on 16 vCPUs (AMD EPYC).", "optB88-vdW single point on a slab in our DFT code, with a search for lower electronic states, 2 runs (172 to 177 atoms): 53 to 65 s each on 16 vCPUs (AMD EPYC).", "RPBE single point on a slab in our DFT code, with a search for lower electronic states, 2 runs (172 to 177 atoms): 59 s each on 16 vCPUs (AMD EPYC, Intel Xeon).", "rev-vdW-DF2 force constants of an adsorbate by finite differences in our DFT code (177 atoms): 828 s on 16 vCPUs (Intel Xeon)."]}